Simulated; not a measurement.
{"formula": "Sc2O3", "space_group": "Ia-3", "property": "the elastic constants, and the bulk, shear and Young's moduli", "method": {"name": "small strains, starting from the crystal as relaxed in r²SCAN", "program": "VASP 6.6.1", "run_in": "r²SCAN", "as_run": ["VASP strained the relaxed crystal, in r²SCAN."], "in_general": "The cell is strained slightly along each independent direction, its atoms are relaxed, and the elastic constants are read from the stresses, in the ground state's own method and magnetic order. The moduli are Hill's means for a dense polycrystal at 0 K. They say how a perfect crystal gives at first, and nothing of when it yields or breaks. Our DFT code, VASP or ABINIT gives the forces and stresses, and our own scripts fit the constants to them. Outside our DFT code they also relax the atoms, and they correct VASP's stress for its cutoff."}, "notes": ["VASP strained the relaxed crystal, in r²SCAN."], "caution": "Some of these results are doubtful; see the notes after them.", "values": {"bulk_modulus_in_GPa": null, "shear_modulus_in_GPa": null, "Young's_modulus_in_GPa": null}, "structure": {"cell": {"a": 9.832}, "sites": [["Sc", "8a", 0, 0, 0], ["Sc", "24d", 0.2859, 0, 0.25], ["O", "48e", 0.0955, 0.1415, 0.6312]], "relaxed_in": "r²SCAN", "starting_structure": "a measured one from the Crystallography Open Database"}, "notes_on_the_results": {"notes": ["Stiffness: no reliable result. Two cells with opposite strains lie on average 0.04 meV per atom lower than they would if their stress were linear in the strain, so the stresses give no reliable elastic constants. That happens where the atoms are about to shift off their places, and any strain of that kind tips them.", "A linear fit to the stresses all the same gives, in GPa, C₁₁ = 288, C₁₂ = 129, C₄₄ = 92.7 (atoms relaxed under strains of about 1%). Hill's mean of those gives a bulk modulus of 182 GPa and a shear modulus of 87.1 GPa. These numbers may be far off, and don't count as results."]}, "run_times": {"this_calculation": ["The learned potential PET-OMat, finite-difference Hessian to precondition DFT's relaxation, 3 runs (40 atoms): 11 to 17 s each on 4 vCPUs (AMD EPYC), summing to 43 s.", "VASP, r²SCAN relaxation in a fixed cell for the elastic constants, 2 runs (40 atoms, 4×4×4 k-mesh, 3 steps): 18 to 29 min each on 32 vCPUs (AMD EPYC).", "VASP, r²SCAN relaxation in a fixed cell for the elastic constants (40 atoms, 4×4×4 k-mesh, 2 steps): 10 min on 16 vCPUs (Intel Xeon).", "Together these used 28 vCPU-hours."]}}